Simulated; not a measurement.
{"formula": "FeSb2O6", "space_group": "P4_2/mnm", "property": "surface energy and work function", "of": {"face": "(0 0 1)", "termination": "half a plane of FeO2, with SbO2 at 1.60 Å beneath it as cut"}, "method": {"name": "r²SCAN on a slab", "program": "dft", "known_error": "In our r²SCAN tests on four faces of Fe and Ni, work functions were 0.25 to 1.0 eV too low, and Fe's mean surface energy matched measurement; other magnets' are untested."}, "notes": ["The slab was started in the crystal's magnetic order, and no other was tried at the face.", "The surface stress is rough: in our test on one face of a metal, it went from 0.8 to 1.9 N/m with the mesh and the thickness.", "The moments are sizes, for each element's outermost atoms, however deep those lie. Each is within a sphere whose radius is about 0.4 of its atom's shortest bond, so a change in that bond at the face changes the value by that alone.", "The cut leaves half of one plane on each side, and a face that ends in a whole plane can have very different values.", "The cut breaks 9.1 Fe–O (2.08 Å) and 9.1 Sb–O (2.02 Å) bonds per nm², for the two new faces together.", "The slab's atoms weren't shaken in DFT, so any distortion that orders the orbitals at the face may have been missed. In our tests with a U on six faces whose ions have a choice of orbitals, shaking lowered two surface energies, by 12 and 23%.", "The slab is bare and stoichiometric. A learned potential (PET-OMat) chose its cut and starting positions, from which r²SCAN relaxed it. A reconstruction may have been missed, and no other thickness was tried.", "The values leave out spin–orbit coupling.", "The remaining notes are on the crystal's structure and ground state.", "Without a U, r²SCAN can turn an insulating oxide or halide with moments into a metal.", "r²SCAN can give a metal moments that are too large, or that the real one lacks, and can choose the wrong order."], "caution": "Some of these results are doubtful; see the notes after them.", "structure": {"cell": {"a": 4.685, "c": 9.411}, "sites": [["Fe", "2a", 0, 0, 0], ["Sb", "4e", 0, 0, 0.3324], ["O", "4f", 0.3099, 0.3099, 0], ["O", "8j", 0.3022, 0.3022, 0.3283]], "relaxed_in": "r²SCAN", "starting_structure": "a calculated one from the Materials Project", "slab": {"atoms": 72, "thickness_A": 18.8, "surface_cell": {"a": 6.63, "b": 6.63, "gamma": 90.0}}}, "values": {"surface_energy_J_per_m2": 0.89, "work_function_eV": 5.48, "tensile_surface_stress_averaged_over_directions_N_per_m": 1.2, "outer_atoms_move_out_from_slab_middle_A": {"Fe": -0.35, "O": -0.16}, "moment_within_spheres_of_topmost_atoms_μB": {"Fe": 3.57}, "their_moment_within_spheres_in_the_crystal_μB": {"Fe": 3.54}}, "ground_state": {"method": "r²SCAN", "program": "dft", "energy_above_hull_meV_per_atom": 16, "magnetic_order": "ferromagnetic", "kind_of_order_is_decided_in_this_method": false}, "notes_on_the_results": {"notes": ["In r²SCAN+U (U = 2.5 eV on Fe) the crystal is a metal. Here it's relaxed and cut without the U, which our slabs keep only for closed shells, or for magnets with a clear gap. The slab's d or f electrons may still have settled in other orbitals than the crystal's, which isn't checked directly.", "Another cut of this face gives 1.01 J/m², as the mean of its two sides.", "The remaining notes are on the crystal's structure and ground state.", "Learned potentials relaxed some other structures of this formula and put them higher, and DFT didn't calculate them, so one may still be lower.", "The magnetic order is undecided, since the lowest states are too close to rank with confidence."]}, "run_times": {"this_property": ["The learned potential PET-OMat, first guess at the structure, which DFT may not use (18 atoms): 8 s on 4 vCPUs (Intel Xeon).", "The learned potential PET-OMat, screening and relaxations of candidate slabs, 4 runs: from 55 s (at most 96 atoms, 1 face) to 3.9 min (at most 96 atoms, 12 faces) on 16 vCPUs, summing to 8.2 min.", "r²SCAN relaxation in a fixed cell (72 atoms, 24 k-points, spin-polarised, cell with vacuum, 8 steps): 5.8 min on 16 vCPUs (AMD EPYC).", "r²SCAN single point (72 atoms, 54 k-points, spin-polarised, cell with vacuum): 6.8 min on 16 vCPUs (AMD EPYC).", "r²SCAN single point (18 atoms, 1,080 k-points, spin-polarised): 4.7 min on 4 vCPUs (Intel Xeon 6975P-C).", "r²SCAN relaxation in a fixed cell (36 atoms, 64 k-points, spin-polarised, cell with vacuum, 6 steps): 1.9 min on 16 vCPUs (Intel Xeon).", "r²SCAN relaxation in a fixed cell, 2 runs (spin-polarised, cell with vacuum): 9 s (72 atoms, 36 k-points, 6 steps) and 11 s (54 atoms, 32 k-points, 11 steps) on one H100 GPU.", "r²SCAN single point, 3 runs (spin-polarised): from 40 s (18 atoms, 1,008 k-points) to 3.1 min (36 atoms, 144 k-points, cell with vacuum) on 16 vCPUs, summing to 6.1 min.", "r²SCAN single point, 2 runs (spin-polarised): 4.1 min (36 atoms, 567 k-points) and 5.0 min (18 atoms, 1,008 k-points) on 4 vCPUs (Intel Xeon).", "r²SCAN single point (54 atoms, 72 k-points, spin-polarised, cell with vacuum): 8 s on one H100 GPU.", "Together these used 8.6 vCPU-hours and 29 s of an H100.", "These runs were for 4 cuts of its faces together."]}}